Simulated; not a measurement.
{"formula": "SiC", "space_group": "P6_3mc", "property": "surface energy and band edges", "of": {"face": "(0 0 0 1)", "terminations": ["C, with Si at 0.63 Å beneath it as cut", "Si, with C at 0.62 Å beneath it as cut"]}, "method": {"name": "r²SCAN on a slab", "program": "our DFT code"}, "notes": ["The cut breaks 12.2 Si–C (1.89 Å) bonds per nm², for the two new faces together.", "The slab's two sides differ, so its energy and stress are their means, and any pair of numbers is in the order of the terminations.", "The slab is bare and stoichiometric. A learned potential (PET-OMat) chose its cut.", "The remaining notes are on the crystal's structure and ground state.", "A crystal with this formula and space group has been made, but this one began from another, predicted structure, and needn't have the same arrangement of atoms.", "The gap in r²SCAN is typically 20 to 30% too narrow, by our tests."], "caution": "Some of these results are doubtful; see the notes after them.", "values": {"mean_surface_energy_J_per_m2": null, "ionisation_energy_eV": null, "electron_affinity_eV": null}, "structure": {"cell": {"a": 3.078, "c": 10.076}, "sites": [["Si", "2a", 0, 0, 0], ["Si", "2b", "1/3", "2/3", 0.25], ["C", "2a", 0, 0, 0.1874], ["C", "2b", "1/3", "2/3", 0.4381]], "relaxed_in": "r²SCAN", "starting_structure": "a calculated one from the Alexandria database", "slab": {"atoms": 24, "thickness_A": 30.2, "surface_cell": {"a": 3.08, "b": 3.08, "gamma": 120.0}}}, "ground_state": {"method": "r²SCAN", "program": "our DFT code", "energy_above_hull_meV_per_atom": 0, "magnetic_order": "none"}, "notes_on_the_results": {"notes": ["As cut, the slab has an electric field inside, from a polar cut or from charge that passes between its sides, and it wasn't relaxed. Another termination of this face needn't have one. Such a field tilts a slab's levels, and makes its energy depend on its thickness. So its figures are unreliable, and none is given as a value.", "The remaining notes are on the crystal's structure and ground state.", "Another structure of this formula is level with the crystal within the error of its estimate. The estimate rests on a stored DFT result in VASP's r²SCAN, shifted by a fit to the scale of our DFT code's r²SCAN. Only the shift depends on a structure that a learned potential relaxed."], "on_the_method": {"known_error": "None applies, since it gives no value."}}, "run_times": {"this_property": ["The learned potential PET-OMat, first guess at the structure, which DFT may not use (8 atoms): 12 s on 4 vCPUs (AMD EPYC).", "The learned potential PET-OMat, screening and relaxations of candidate slabs, 5 runs (at most 128 atoms): from 30 s (1 face) to 6.2 min (14 faces) on 16 vCPUs (AMD EPYC), summing to 11 min.", "Our DFT code, r²SCAN relaxation in a fixed cell, 4 runs (cell with vacuum): from 32 s (32 atoms, 12 k-points, 5 steps) to 71 s (88 atoms, 8 k-points, 4 steps) on 16 vCPUs (AMD EPYC), summing to 3.1 min.", "Our DFT code, r²SCAN single point, 14 runs: from 1 s (8 atoms, 147 k-points) to 68 s (8 atoms, 2,808 k-points) on 4 vCPUs (AMD EPYC), summing to 4.0 min.", "Our DFT code, r²SCAN single point, 12 runs: from 12 s (24 atoms, 324 k-points, cell with vacuum) to 5.8 min (96 atoms, 54 k-points, cell with vacuum) on 16 vCPUs (AMD EPYC), summing to 17 min.", "Our DFT code, r²SCAN single point with band energies, 2 runs (cell with vacuum): 69 s (48 atoms, 30 k-points, bands at 23 k-points) and 73 s (88 atoms, 8 k-points, bands at 18 k-points) on 16 vCPUs.", "Our DFT code, r²SCAN single point with band energies, 2 runs (8 atoms, bands at 1 k-point): 2 s (192 k-points) and 2 s (98 k-points) on 4 vCPUs (AMD EPYC).", "Our DFT code, HSE06 single point, 3 runs: from 10 s (8 atoms, 192 k-points) to 6.9 min (56 atoms, 6 k-points, cell with vacuum) on 16 vCPUs, summing to 10 min.", "Together these used 12 vCPU-hours.", "These runs were for 7 cuts of its faces together."]}}